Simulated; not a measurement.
{"formula": "Ba2LaCo2TaO8", "space_group": "P2/m", "property": "effective masses", "method": {"name": "r²SCAN+U without spin–orbit coupling or phonons, as the bare bands' conductivity masses, averaged over each edge's carriers at 300 K", "program": "The DFT code and BoltzTraP2 26.3.1", "known_error": "We have no test on magnets, whose masses depend strongly on the functional and the U."}, "notes": ["A carrier's mass is the harmonic mean over directions.", "The distance to the next band is the least at one k-point, among the states within 0.1 eV of the edge.", "Spin–orbit coupling on its heavy atoms can change the masses markedly.", "The moments are held in their order, which a real crystal may have lost at 300 K. Another order, even of nearly the same energy, can halve or double a heavy mass.", "Values are capped at 50 mₑ. A heavier mass is only rough, and the interpolation's noise can make it far too light.", "These masses can depend strongly on the U, and with the same U two codes differed by a quarter in one of our tests. Real carriers in such a crystal may hop as small polarons, which are left out.", "The remaining notes are on the crystal's structure and ground state.", "In our tests on oxides, the gap in r²SCAN with a U missed measured ones by 0.5 eV on average, and was about as often too wide as too narrow.", "r²SCAN+U can choose the wrong magnetic order, or give one to a crystal that really has none.", "With a U, an order of the d orbitals can distort a crystal far more than it really does."], "caution": "Some of these results are doubtful; see the notes after them.", "values": {"electron_mass_mₑ": 0.47, "electron_masses_by_direction_mₑ": {"along b": 0.31, "along a": 0.31, "along c": "over 50"}, "electron_density_of_states_mass_mₑ": 1.1, "effective_density_of_conduction_states_at_300_K_per_cm3": 2.8e+19, "distance_to_the_next_conduction_band_of_its_spin_eV": 1.34, "hole_mass_mₑ": 1.4, "hole_masses_by_direction_mₑ": {"along a": 0.88, "along b": 1.0, "along c": "over 50"}, "hole_density_of_states_mass_mₑ": 4.3, "effective_density_of_valence_states_at_300_K_per_cm3": 2.3e+20, "distance_to_the_next_valence_band_of_its_spin_eV": 0.03}, "structure": {"cell": {"a": 4.033, "b": 4.026, "c": 11.835, "beta": 90.16}, "sites": [["Ba", "2m", 0.0066, 0, 0.3051], ["La", "1a", 0, 0, 0], ["Co", "2n", 0.4934, 0.5, 0.8459], ["Ta", "1h", 0.5, 0.5, 0.5], ["O", "1f", 0, 0.5, 0.5], ["O", "1g", 0.5, 0, 0.5], ["O", "2m", 0.4975, 0, 0.1308], ["O", "2n", 0.0031, 0.5, 0.8679], ["O", "2n", 0.4951, 0.5, 0.3351]], "relaxed_in": "r²SCAN+U (U = 2.3 eV on Co)", "starting_structure": "a calculated one from the Open Quantum Materials Database"}, "ground_state": {"method": "r²SCAN+U", "program": "dft", "energy_above_hull_meV_per_atom": 16, "magnetic_order": "antiferromagnetic"}, "notes_on_the_results": {"notes": ["Electrons: 0.31 mₑ along b, 0.31 along a and over 100000 along c, with a harmonic mean of 0.47. Their density-of-states mass, with all bands and valleys, is 1.08 mₑ. At the edge's own wavevector, the next band of its spin lies 1.42 eV higher. Among the states within 0.1 eV of the edge, that vertical distance falls to about 1.34 eV.", "Holes: 0.88 mₑ along a, 1.00 along b and 350 along c, with a harmonic mean of 1.40. Their density-of-states mass, with all bands and valleys, is 4.33 mₑ. At the edge's own wavevector, the next band of its spin lies 0.03 eV lower. Among the states within 0.1 eV of the edge, that vertical distance is no smaller.", "The gap of these bands, 0.79 eV, is well under HSE06's, 1.56, but HSE06 can overstate the gaps of such compounds, so either may be the nearer.", "The magnetic cell is twice as large as the crystal's primitive cell. That folds the bands, so the next band can be the same one, brought from another wavevector.", "The remaining notes are on the crystal's structure and ground state.", "The crystal's structure is within 0.1 Å of space group P4/mmm.", "The crystal's relaxation began in space group P4/mmm with 14 atoms in the primitive cell, and didn't keep that symmetry."]}, "run_times": {"this_property": ["r²SCAN+U single point with band energies, 7 runs (28 atoms, 100 k-points, spin-polarised): from 54 s (bands at 42 k-points) to 7.8 min (bands at 260 k-points) on 16 vCPUs, summing to 23 min.", "BoltzTraP2, band interpolation and Boltzmann transport (28 atoms, 8 bands, 773 irreducible k-points): 22 s on 4 vCPUs (Intel Xeon).", "Together these used 6.2 vCPU-hours."]}}